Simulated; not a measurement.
{"material": "amorphous SiO₂/largely crystalline HfO₂ with an oxide layer of 50% In and 50% Th", "family": "dipole layers between amorphous silica and largely crystalline hafnia", "design": {"dopant": "Th", "codopant": "In", "share": 50}, "added_cations_1e14_per_cm2": {"In": 3.63, "Th": 3.63}, "method": "Learned potentials made this structure. NEP89 quenched the two films, and PET-MAD relaxed them, and then, with every mass set to 25 u, melted the middle of the stack at 5000 K, held it at 3200 K for 4.5 ps, cooled it to 1400 K in 9 ps and then to 100 K, and relaxed it. r²SCAN at 500 eV (PAW, Γ point, dipole correction) then relaxed it for up to 12 steps, towards 0.12 eV/Å. Atoms tagged 0 stayed where the potentials put them, and those tagged 2 moved as one body. The undoped stacks' and crystalline oxides' values were calculated beforehand in the DFT code, with the same PAW files. A threshold shift is the vacuum step of a blank, which is the same stack with a layer of HfO₂, less this stack's.", "check_against_measurements": "This method missed its check: for six elements, differences between mean shifts were 0.32 V off, where 0.25 was allowed and predicting no change gives 0.44. That supports a large change's direction, and not its size. The other quantities are unchecked. No measured shift was compared for In. No measured shift was compared for Th.", "limits": "There is no silicon channel, gate metal or fixed charge, and the layer was put at the interface by hand. The potentials have no explicit long-range electrostatics. PET-MAD's energies favour large dipoles more than r²SCAN's do, so it probably exaggerates differences between layers. The slab's free faces can set its gap. The melt's height is fixed by an assumed volume for each oxide, which the added thickness mostly repeats.", "note": "This is one small glass. Its step scatters from glass to glass by 0.6 to 1.2 V, depending on the layer, so only the mean of many is a prediction. A state's shares are as the DFT code divides it among the atoms, and another division would give other shares.", "zero_of_the_shifts": "The blank only adds HfO₂ to HfO₂, which should shift nothing, yet its vacuum step lies 0.26 ± 0.05 V from that of the stack with no layer, for an unknown cause. So the zero of these shifts is unsure by about that much, and those from the blank were mostly more negative than the measured ones. This layer's mean shift is negative from the blank and positive from the stack with no layer, so the calculation doesn't show which way it moves a threshold.", "threshold_shift_of_all_cells_V": {"mean": -0.2, "standard_error": 0.065, "cells": 126, "mean_from_the_stack_with_no_layer": 0.063}, "r2SCAN": {"vacuum_step_hafnia_less_silica_eV": -1.702, "slab_gap_eV": 3.978, "highest_filled_state_shares": {"Si": 0.01, "O": 0.96, "Hf": 0.01, "Th": 0.0, "In": 0.02}, "lowest_empty_state_shares": {"Si": 0.03, "O": 0.54, "Hf": 0.04, "Th": 0.12, "In": 0.26}, "threshold_shift_V": -0.381, "largest_force_left_eV_per_angstrom": 0.148, "dopants": {"In": {"effective_coordination_number": 5.22, "oxygen_bond_angstrom": 2.159, "share_of_its_oxygens_on_Si": 0.55, "share_of_its_oxygens_on_Hf": 0.4}, "Th": {"effective_coordination_number": 5.83, "oxygen_bond_angstrom": 2.338, "share_of_its_oxygens_on_Si": 0.41, "share_of_its_oxygens_on_Hf": 0.55}}, "Si_O_Si_bridges": 40, "oxygens_on_one_Si": 16, "O_O_bonds": 0}, "structure_from_the_learned_potentials": {"cell_angstrom": [10.5, 10.5, 29.0], "elements": "Si Si Si O O Si O Si O O O O O Si O Si O Si O O O Si O O Si O O O O O Si Si Si O Si Si O Si O O O O Si O Si O O O O O Si Si O O O Si Si O O O Si O O Si O O O O O O O O Hf O O O Hf O O O O O O O O O O O Hf Hf O O O O Hf O Hf Hf Hf Hf Hf O O O O Hf O Hf O Hf Hf O O O O Hf O O Hf O Hf Hf Hf O O Hf Hf O Hf Hf O O O O Hf O O O O O O O O O O Th O O O Th O O O O In O Th In In O In O O O Th O", "tags": "1000001001111010101000100000111111001100000110100011111111101111011010001222122122122221111112211121212112121222112111222112211122122121112212211111111111111111111111", "positions_angstrom": [[3.364, 10.216, 12.708], [4.351, 6.326, 8.694], [2.448, 8.462, 7.846], [2.838, 4.144, 6.006], [7.627, 9.33, 5.148], [5.653, 1.527, 7.595], [5.117, 0.752, 8.924], [7.677, 0.293, 5.842], [6.146, 0.677, 6.276], [9.039, 7.899, 15.809], [0.419, 6.379, 9.924], [4.324, 9.314, 13.614], [1.098, 4.258, 14.256], [7.079, 5.138, 5.948], [8.057, 10.087, 11.371], [1.261, 4.443, 6.255], [3.834, 6.275, 10.22], [0.442, 7.311, 6.196], [3.742, 10.27, 11.099], [1.574, 8.473, 6.462], [0.241, 3.421, 5.454], [9.214, 2.897, 5.77], [9.303, 6.036, 12.065], [8.537, 1.519, 5.111], [8.112, 7.9, 5.778], [5.745, 7.101, 8.536], [7.882, 7.853, 7.399], [10.353, 6.924, 7.647], [9.619, 4.266, 9.953], [2.01, 6.601, 15.183], [0.04, 7.688, 9.072], [9.257, 10.101, 10.283], [8.588, 5.22, 10.858], [7.491, 4.223, 11.558], [7.291, 6.694, 8.388], [4.309, 4.074, 6.684], [1.51, 1.897, 15.374], [3.07, 1.681, 15.006], [3.362, 9.729, 8.194], [4.557, 2.524, 6.996], [8.149, 4.062, 5.386], [8.451, 0.153, 7.26], [8.473, 1.536, 8.128], [9.335, 8.685, 9.494], [3.657, 0.269, 9.461], [7.405, 5.312, 7.54], [1.388, 8.555, 9.062], [3.285, 7.091, 7.76], [7.002, 2.208, 8.198], [9.685, 7.836, 5.344], [8.02, 0.287, 12.829], [3.5, 6.744, 15.799], [7.928, 6.322, 9.828], [1.823, 4.38, 10.322], [9.807, 4.312, 16.309], [7.684, 3.417, 12.973], [0.552, 0.354, 12.443], [9.099, 1.009, 9.51], [7.404, 1.796, 12.794], [4.376, 4.826, 8.118], [2.974, 5.312, 11.203], [7.303, 9.813, 13.862], [3.795, 4.074, 11.812], [0.541, 4.828, 9.392], [0.984, 4.418, 7.875], [2.631, 1.488, 9.559], [0.998, 1.876, 12.345], [9.368, 2.627, 7.368], [0.262, 9.972, 18.195], [7.318, 6.586, 5.213], [1.026, 5.926, 5.618], [5.529, 4.662, 5.758], [1.431, 6.271, 19.847], [3.984, 6.352, 22.066], [6.471, 1.106, 23.825], [3.984, 9.852, 22.068], [6.863, 2.778, 19.756], [6.514, 6.352, 21.868], [1.267, 6.348, 21.889], [5.513, 2.612, 18.202], [6.47, 4.604, 23.823], [3.672, 1.098, 23.886], [5.349, 6.485, 18.37], [8.911, 8.1, 23.889], [1.226, 4.599, 23.846], [6.471, 8.109, 23.818], [9.241, 2.845, 22.074], [2.951, 9.896, 18.406], [6.825, 9.852, 19.705], [5.092, 9.694, 15.412], [3.014, 2.882, 18.077], [2.687, 1.202, 20.036], [9.323, 1.095, 16.238], [6.513, 9.859, 21.864], [2.523, 6.349, 23.469], [7.893, 8.057, 19.743], [4.479, 4.476, 18.34], [1.606, 2.905, 19.781], [10.358, 1.097, 22.369], [9.428, 1.114, 18.383], [7.764, 9.85, 23.453], [5.431, 9.931, 18.189], [1.268, 9.85, 21.888], [5.401, 8.228, 20.237], [2.714, 4.733, 19.677], [2.523, 2.848, 23.469], [4.83, 6.396, 14.972], [10.356, 4.597, 22.371], [7.918, 4.607, 19.934], [7.764, 6.35, 23.456], [2.523, 9.849, 23.469], [9.24, 9.848, 22.072], [0.201, 8.087, 20.193], [2.68, 7.813, 19.671], [6.516, 2.848, 21.866], [1.481, 9.883, 19.771], [3.789, 8.228, 16.45], [7.969, 1.044, 19.957], [7.764, 2.846, 23.455], [3.671, 8.099, 23.885], [5.102, 4.602, 22.35], [4.078, 1.082, 18.548], [6.827, 6.338, 19.749], [1.268, 2.844, 21.887], [3.986, 2.851, 22.07], [9.364, 4.482, 18.378], [4.234, 8.267, 18.513], [5.381, 1.069, 20.207], [5.101, 8.103, 22.347], [5.104, 1.102, 22.349], [6.456, 8.396, 16.076], [1.227, 8.101, 23.846], [8.91, 4.596, 23.887], [0.412, 6.042, 18.107], [10.357, 8.1, 22.371], [0.117, 4.545, 20.223], [8.15, 9.978, 17.999], [9.649, 0.426, 13.356], [1.228, 1.101, 23.846], [8.914, 1.096, 23.888], [5.409, 4.514, 20.147], [9.241, 6.349, 22.077], [3.67, 4.601, 23.884], [0.162, 1.117, 20.175], [3.795, 3.098, 15.343], [0.441, 6.134, 13.54], [6.789, 3.993, 14.22], [0.166, 10.164, 11.051], [1.767, 9.874, 12.974], [1.616, 4.193, 16.373], [2.148, 6.222, 12.229], [6.3, 0.814, 15.728], [3.469, 1.244, 13.424], [0.355, 2.876, 18.201], [10.041, 2.418, 14.814], [3.304, 5.672, 17.079], [9.526, 8.023, 18.005], [2.598, 2.53, 11.297], [8.12, 9.93, 15.775], [5.939, 4.582, 16.802], [5.878, 2.805, 15.732], [8.234, 2.806, 18.192], [9.226, 3.593, 13.406], [3.698, 0.592, 16.06], [6.926, 6.231, 15.72], [8.074, 6.116, 17.895]]}, "structure_after_r2SCAN": {"cell_angstrom": [10.5, 10.5, 29.0], "elements": "Si Si Si O O Si O Si O O O O O Si O Si O Si O O O Si O O Si O O O O O Si Si Si O Si Si O Si O O O O Si O Si O O O O O Si Si O O O Si Si O O O Si O O Si O O O O O O O O Hf O O O Hf O O O O O O O O O O O Hf Hf O O O O Hf O Hf Hf Hf Hf Hf O O O O Hf O Hf O Hf Hf O O O O Hf O O Hf O Hf Hf Hf O O Hf Hf O Hf Hf O O O O Hf O O O O O O O O O O Th O O O Th O O O O In O Th In In O In O O O Th O", "tags": "1000001001111010101000100000111111001100000110100011111111101111011010001222122122122221111112211121212112121222112111222112211122122121112212211111111111111111111111", "positions_angstrom": [[3.564, 9.841, 12.508], [4.351, 6.326, 8.694], [2.448, 8.462, 7.846], [2.838, 4.144, 6.006], [7.627, 9.33, 5.148], [5.653, 1.527, 7.595], [5.124, 0.749, 8.91], [7.677, 0.293, 5.842], [6.146, 0.677, 6.276], [9.785, 7.678, 15.342], [0.456, 6.32, 9.922], [4.524, 8.993, 13.448], [1.655, 3.858, 13.842], [7.079, 5.138, 5.948], [8.091, 9.948, 11.139], [1.261, 4.443, 6.255], [3.83, 6.238, 10.215], [0.442, 7.311, 6.196], [3.967, 9.818, 10.931], [1.574, 8.473, 6.462], [0.241, 3.421, 5.454], [9.214, 2.897, 5.77], [9.314, 5.972, 12.104], [8.537, 1.519, 5.111], [8.112, 7.9, 5.778], [5.745, 7.101, 8.536], [7.882, 7.853, 7.399], [10.353, 6.924, 7.647], [9.667, 4.225, 9.935], [2.516, 6.218, 14.972], [0.094, 7.626, 9.071], [9.34, 10.059, 10.127], [8.651, 5.192, 10.836], [7.639, 4.062, 11.468], [7.291, 6.694, 8.388], [4.309, 4.074, 6.684], [2.124, 1.617, 15.261], [3.63, 1.35, 14.768], [3.362, 9.729, 8.194], [4.557, 2.524, 6.996], [8.149, 4.062, 5.386], [8.451, 0.153, 7.26], [8.473, 1.536, 8.128], [9.381, 8.641, 9.37], [3.726, 0.171, 9.508], [7.405, 5.312, 7.54], [1.432, 8.495, 9.088], [3.285, 7.091, 7.76], [7.002, 2.208, 8.198], [9.685, 7.836, 5.344], [8.147, -0.003, 12.638], [4.028, 6.476, 15.494], [7.952, 6.294, 9.824], [1.855, 4.274, 10.35], [10.494, 4.227, 15.876], [8.068, 3.222, 12.796], [0.67, -0.06, 12.376], [9.188, 1.023, 9.469], [7.82, 1.586, 12.693], [4.376, 4.826, 8.118], [2.983, 5.262, 11.197], [7.321, 9.512, 13.578], [3.852, 4.077, 11.845], [0.6, 4.766, 9.412], [0.984, 4.418, 7.875], [2.722, 1.34, 9.952], [1.01, 1.499, 12.567], [9.368, 2.627, 7.368], [0.983, 9.724, 17.805], [7.318, 6.586, 5.213], [1.026, 5.926, 5.618], [5.529, 4.662, 5.758], [2.17, 6.015, 19.483], [4.778, 6.087, 21.7], [7.265, 0.841, 23.459], [4.778, 9.587, 21.701], [7.623, 2.526, 19.39], [7.307, 6.088, 21.502], [2.06, 6.083, 21.523], [6.221, 2.334, 17.894], [7.264, 4.338, 23.456], [4.466, 0.833, 23.519], [6.082, 6.226, 17.982], [9.705, 7.835, 23.522], [2.019, 4.334, 23.479], [7.265, 7.844, 23.452], [10.034, 2.58, 21.707], [3.68, 9.626, 18.092], [7.586, 9.588, 19.334], [5.71, 9.37, 15.029], [3.732, 2.608, 17.75], [3.427, 0.943, 19.716], [9.946, 0.877, 15.832], [7.307, 9.594, 21.498], [3.317, 6.084, 23.102], [8.673, 7.805, 19.356], [5.15, 4.22, 18.06], [2.317, 2.631, 19.405], [11.152, 0.832, 22.002], [10.151, 0.874, 17.946], [8.558, 9.585, 23.087], [6.153, 9.656, 17.878], [2.061, 9.585, 21.521], [6.188, 7.929, 19.874], [3.436, 4.457, 19.372], [3.316, 2.583, 23.102], [5.345, 6.143, 14.632], [11.149, 4.332, 22.005], [8.672, 4.367, 19.568], [8.558, 6.085, 23.089], [3.316, 9.584, 23.103], [10.034, 9.583, 21.705], [0.962, 7.839, 19.802], [3.46, 7.5, 19.32], [7.309, 2.583, 21.499], [2.19, 9.636, 19.4], [4.372, 7.942, 16.144], [8.732, 0.79, 19.539], [8.557, 2.581, 23.088], [4.465, 7.834, 23.518], [5.896, 4.337, 21.983], [4.81, 0.8, 18.255], [7.566, 6.105, 19.368], [2.062, 2.578, 21.52], [4.78, 2.586, 21.703], [10.081, 4.261, 18.017], [4.976, 7.996, 18.161], [6.158, 0.798, 19.867], [5.895, 7.838, 21.981], [5.897, 0.837, 21.982], [7.093, 8.101, 15.798], [2.021, 7.836, 23.479], [9.704, 4.331, 23.52], [1.093, 5.824, 17.776], [11.15, 7.835, 22.004], [0.859, 4.275, 19.859], [8.881, 9.706, 17.591], [9.738, -0.241, 13.227], [2.021, 0.836, 23.479], [9.707, 0.831, 23.521], [6.177, 4.272, 19.8], [10.035, 6.084, 21.71], [4.464, 4.336, 23.517], [0.912, 0.883, 19.779], [4.413, 2.761, 14.971], [0.53, 5.777, 13.596], [7.245, 3.741, 14.088], [0.258, 10.094, 10.883], [1.955, 9.521, 12.764], [2.343, 3.882, 15.985], [2.095, 6.177, 12.171], [6.968, 0.488, 15.526], [3.708, 0.923, 13.133], [1.053, 2.667, 17.794], [10.662, 2.27, 14.457], [3.959, 5.394, 16.787], [10.251, 7.774, 17.596], [2.638, 2.472, 11.661], [8.734, 9.659, 15.384], [6.517, 4.278, 16.508], [6.464, 2.443, 15.541], [8.952, 2.588, 17.799], [9.622, 3.497, 13.154], [4.387, 0.295, 15.74], [7.406, 5.931, 15.428], [8.78, 5.886, 17.525]]}, "run_times": ["melt and quench of 2 cells with the learned potential PET-MAD, 64 runs (166 atoms): 2,127 to 7,478 s each on 4 vCPUs (AMD EPYC, Intel Xeon).", "r²SCAN relaxation, 128 runs (166 atoms): 109 to 1,569 s each on 16 vCPUs (AMD EPYC, Intel Xeon).", "HSE06 single point, 4 runs (166 atoms): 486 to 1,029 s each on 16 vCPUs (AMD EPYC, Intel Xeon)."]}